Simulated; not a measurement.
{"formula": "GeSe", "space_group": "Pnma", "property": "self-trapping of a carrier as a small polaron", "of": {"carrier": "electron"}, "method": {"name": "r²SCAN+rVV10 supercell at one k-point, searched from several distortions in PBEsol, with the carrier's self-interaction avoided by taking its energy from an orbital of the distorted, neutral cell and its forces from a run with a twentieth of it", "program": "VASP 6.6.1, with our DFT code for the permittivities", "known_error": "In 34 cases in oxides and halides, of which only three were free holes, it agreed with measurement on whether a carrier traps itself."}, "notes": ["A starting distortion around a single atom was calculated for Ge, and for no other element.", "The remaining notes are on the crystal's structure and ground state.", "A real form can lie above another if it is made at high pressure or temperature. DFT can also misrank two forms, as r²SCAN puts rutile above anatase, and hcp Co above bcc."], "caution": "The crystal's structure or ground state is in some doubt; see the notes after the results.", "structure": {"cell": {"a": 10.957, "b": 3.798, "c": 4.547}, "sites": [["Ge", "4c", 0.1242, 0.25, 0.1164], ["Se", "4c", 0.3518, 0.25, 0.9896]], "relaxed_in": "r²SCAN+rVV10", "starting_structure": "a measured one from the Crystallography Open Database"}, "values": {"trapping_energy_eV": 0.0}, "ground_state": {"method": "r²SCAN+rVV10", "program": "our DFT code", "energy_above_hull_meV_per_atom": 29, "magnetic_order": "none"}, "notes_on_the_results": {"notes": ["The supercell has 48 atoms, and its images lie 9.9 Å apart. In that cell, at one mean-value k-point, away from Γ, VASP relaxed three starting distortions with PBEsol, in which none bound the electron, and then the likeliest of them with r²SCAN+rVV10. In r²SCAN+rVV10, at that k-point, the undistorted cell's lowest empty orbital is 60% on Ge and 40% on Se, counting only what lies within spheres about the atoms, which would miss much of it if it is s-like.", "No self-trapped electron was found. From the likeliest starting structure it spread too far to count as localised in both functionals, even when the forces that it exerts on the atoms were artificially increased. So the trapping energy is given as 0. A large polaron, wider than the cell, isn't ruled out.", "The remaining notes are on the crystal's structure and ground state.", "The crystal lies 29 meV per atom above another structure of this formula, one from Alexandria in space group R-3m.", "At its size, the gap in r²SCAN+rVV10 is typically 20 to 40% too narrow, by our tests, and can be under half the real one."]}, "run_times": {"this_property": ["Our DFT code, r²SCAN single point, 2 runs (8 atoms): 8 s (60 k-points) and 13 s (210 k-points) on 4 vCPUs (AMD EPYC).", "Our DFT code, r²SCAN single point with band energies, 2 runs (8 atoms, 60 k-points): 9 s (bands at 11 k-points) and 14 s (bands at 84 k-points) on 4 vCPUs (AMD EPYC).", "Our DFT code, r²SCAN DFPT Γ-point phonons, permittivity and Born charges with their ground state (8 atoms, 120 k-points, 576-point k-mesh for the density and further k-points of its own for the field's response): 93 s on 16 vCPUs (AMD EPYC)."]}}